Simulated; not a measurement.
{"formula": "Ba3Al2Sn4", "space_group": "C2/m", "property": "plasma frequency and Fermi velocity", "method": {"name": "r²SCAN", "program": "The DFT code and BoltzTraP2 26.3.1", "known_error": "In our tests on 28 metals, its plasma frequencies missed the measured ones by 13% in the median and were mostly too high, most of all in the magnets Fe and FeSn, at 1.7 and 2.6 times the measured."}, "notes": ["The sums over the Fermi surface are at 300 K, without spin–orbit coupling. The plasma frequency is Drude's, unscreened. All electrons are taken to have one mean free path λ, which isn't calculated. Correlations that make electrons heavier are left out."], "caution": "Some of these results are doubtful; see the notes after them.", "structure": {"cell": {"a": 13.704, "b": 4.664, "c": 9.714, "beta": 109.55}, "sites": [["Ba", "2a", 0, 0, 0], ["Ba", "4i", 0.3913, 0, 0.3208], ["Al", "4i", 0.2929, 0, 0.6541], ["Sn", "4i", 0.1143, 0, 0.3932], ["Sn", "4i", 0.2917, 0, 0.9439]], "relaxed_in": "r²SCAN", "starting_structure": "a calculated one from the Open Quantum Materials Database"}, "values": {"plasma_frequency_eV": 0.72, "rms_fermi_velocity_1e5_m_per_s": 3.21, "resistivity_times_mean_free_path_1e-16_ohm_m2": 330, "lowest_plasma_frequency_eV": 0.67, "highest_plasma_frequency_eV": 0.75, "resistivity_times_mean_free_path_along_best_axis_1e-16_ohm_m2": 313, "resistivity_times_mean_free_path_along_worst_axis_1e-16_ohm_m2": 357}, "ground_state": {"method": "r²SCAN", "program": "dft", "energy_above_hull_meV_per_atom": 0, "magnetic_order": "none"}, "notes_on_the_results": {"notes": ["The plasma frequency is 0.75 eV along b, 0.72 at 3° from the normal to the ab plane and 0.67 at 3° from a, with a root mean square of 0.72. On their own k-mesh, these sums have 0.062 states per eV and atom at the Fermi level.", "The resistivity times λ is 313 × 10⁻¹⁶ Ω m² normal to the ab plane, 322 along b and 357 along a, with a harmonic mean of 330.", "A check of the slopes at some points suggests that the interpolation makes the plasma frequency about 4% too low.", "In this method it has few carriers, whose number rests on a slight overlap of the bands, so these figures are only rough.", "The remaining notes are on the crystal's structure and ground state.", "The ground state's bands, in r²SCAN, touch or overlap only slightly, and that functional can close a real gap."]}, "run_times": {"this_property": ["r²SCAN single point with band energies, 16 runs (9 atoms, 144 k-points): from 10 s (bands at 69 k-points) to 72 s (bands at 2,436 k-points) on 16 vCPUs (AMD EPYC), summing to 10 min.", "BoltzTraP2, band interpolation and Boltzmann transport, 4 runs (9 atoms, 5 bands): from 2 s (69 irreducible k-points) to 10 s (1,602 irreducible k-points) on 4 vCPUs (AMD EPYC), summing to 16 s.", "BoltzTraP2, band interpolation and Boltzmann transport, 2 runs (9 atoms, 5 bands): 56 s (4,685 irreducible k-points) and 8.8 min (12,178 irreducible k-points) on 32 vCPUs (AMD EPYC).", "Together these used 7.9 vCPU-hours."]}}